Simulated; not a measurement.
{"formula": "Zn3In2Se6", "space_group": "R3", "property": "point defect", "of": {"defect": "In on Zn's site"}, "method": {"name": "r²SCAN+rVV10 supercell at one k-point, searched from several starting structures in PBEsol, corrected for its size, and set against HSE06's band edges", "program": "VASP 6.6.1, with our DFT code for the band edges and the permittivity, and pydefect 0.10.1 for the correction"}, "notes": ["Charges from +1 to −3 were calculated, in a supercell of 55 atoms whose images lie 10.4 Å apart. There, at one mean-value k-point, away from Γ, VASP relaxed 20 defect structures with PBEsol, and then, with r²SCAN+rVV10, the best at each charge that the defect held. A relaxation stops, often at its first step in the second functional, once it is predicted to gain under 4 meV more in the first or 8 meV in the second, and that gain is counted. One that runs out of steps may have up to 50 meV left. The size correction (after Kumagai and Oba) uses a static permittivity of 9.7 to 11.1 by axis.", "Only the nearest neighbours are listed, so longer bonds may be left out.", "The remaining notes are on the crystal's structure and ground state.", "The gap in r²SCAN+rVV10 is typically 20 to 30% too narrow, by our tests."], "caution": "Some of these results are doubtful; see the notes after them.", "values": {"host_band_gap_eV": 1.88, "stable_charges": [1, 0], "transition_levels": [{"charges": "+1/0", "above_valence_band_eV": 1.86, "below_conduction_band_eV": 0.02, "kind": "shallow donor"}], "formation_energy_with_fermi_level_at_valence_band_top_eV": {"+1": -1.16, "0": 0.71}, "formation_energy_with_fermi_level_in_mid_gap_eV": -0.22, "growth_for_these_energies": {"favours_the_defect": "most", "chemical_potentials_from_elements_at_0_K_eV": {"In": -0.42, "Zn": -0.77}, "in_equilibrium_with": ["the phases into which the crystal would decompose, in its place", "solid ZnSe from the Materials Project", "solid InSe from the Materials Project"]}, "opposite_growth": {"chemical_potentials_from_elements_at_0_K_eV": {"In": -1.75, "Zn": -1.66}, "in_equilibrium_with": ["the phases into which the crystal would decompose, in its place", "elemental Se", "solid ZnSe from the Materials Project", "solid ZnIn₂Se₄ from the Materials Project"], "adds_to_formation_energy_eV": 0.44}}, "structure": {"cell": {"a": 6.956, "c": 19.848}, "sites": [["Zn", "9b", 0.0016, 0.3139, 0], ["In", "3a", 0, 0, 0.1632], ["In", "3a", 0, 0, 0.4964], ["Se", "3a", 0, 0, 0.2957], ["Se", "3a", 0, 0, 0.6279], ["Se", "3a", 0, 0, 0.9503], ["Se", "9b", 0.0363, 0.3699, 0.456]], "relaxed_in": "r²SCAN+rVV10", "starting_structure": "a calculated one, made by putting other elements into a structure from the Materials Project or the Crystallography Open Database and relaxing it with the learned potential PET-OMat"}, "ground_state": {"method": "r²SCAN+rVV10", "program": "our DFT code", "energy_above_hull_meV_per_atom": 19, "magnetic_order": "none"}, "notes_on_the_results": {"notes": ["Aligned by the mean electrostatic potential, HSE06's valence-band top lies 0.30 eV below r²SCAN+rVV10's, and its conduction-band bottom 0.20 eV above r²SCAN+rVV10's, whose gap is 1.38 eV with the supercell's settings. Unless it is said below, a deep level stays put while those edges move, so its depth changes by that edge's shift.", "The level (+1/0) is shallow: no deeper state of its electron was found by a search that began in PBEsol, and a hydrogen-like model with a calculated band mass of 0.15 free-electron masses binds it by roughly 0.02 eV.", "At a charge of +1, it has 4 Se at 2.53 to 2.61 Å, where Zn had 4 Se at 2.39 to 2.52 Å.", "These energies put the crystal 19 meV per atom above its competing phases of other formulas, which is within the functional's error, so it is taken as level with them, which narrows the chemical potentials' range or fixes them.", "At a charge of −3 at least one starting structure didn't settle, or rearranged the whole cell, and is left out.", "With the Fermi level at the valence-band top, the formation energy is 3.41 eV at a charge of −1, 6.24 eV at −2 and 8.91 eV at −3. By these runs those charges are never stable, and in a larger cell the defect may not keep them.", "With the Fermi level less than 1.16 eV above the valence-band top its energy is below zero, so it would form until it had pushed the Fermi level back."], "on_the_method": {"known_error": "This sort of defect wasn't checked systematically, but donors' levels deeper than 0.1 eV were 0.4 eV from measured ones on average, and anion vacancies' 0.6 eV; formation energies were 0.5 eV off for Schottky and Frenkel pairs, nearly all in halides, and a like calculation of neutral oxygen vacancies was 0.8 eV off."}}, "run_times": {"this_property": ["Our DFT code, r²SCAN single point, 2 runs (11 atoms): 11 s (50 k-points) and 24 s (162 k-points) on 4 vCPUs (AMD EPYC).", "Our DFT code, r²SCAN single point with band energies, 4 runs (11 atoms): from 11 s (50 k-points, bands at 3 k-points) to 28 s (81 k-points, bands at 4 k-points) on 4 vCPUs, summing to 77 s.", "Our DFT code, HSE06 single point (11 atoms, 4×4×4 k-mesh): 53 s on 16 vCPUs (AMD EPYC).", "Our DFT code, r²SCAN DFPT Γ-point phonons, permittivity and Born charges with their ground state (11 atoms, 98 k-points, further k-points of its own for the field's response): 72 s on 16 vCPUs (AMD EPYC).", "pydefect, finite-size charge corrections, 29 runs: 2 to 4 s each on 4 vCPUs, summing to 79 s.", "Its runs, timed or not, include those on the perfect crystal, and any on an element, but not those behind its hull of competing phases."]}}